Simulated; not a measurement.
{"formula": "SiC", "crystal": "3C-SiC", "space_group": "F-43m", "property": "how much a point defect lowers the lattice thermal conductivity", "of": {"defect": "Zn on Si's site", "site": "4a (0, 0, 0)", "charge": -2, "unpaired_electrons": 0, "guest's_distance_from_that_site_in_r²SCAN_Å": 0.0, "masses_amu": {"Zn": 65.4, "Si": 28.1}, "1e20_per_cm3_as_percent_of_the_atoms": 0.1}, "series": ["Defects on Si's site in 3C-SiC, at a charge of −2, as scatterers of heat", "Zn on Si's site in 3C-SiC, at each charge, as a scatterer of heat", "Zn on Si's site in different crystals, at a charge of −2, as a scatterer of heat"], "method": {"programs": "VASP 6.6.1 for the forces, phono3py 4.13 for three-phonon scattering and the Boltzmann equation, FourPhonon 1.3 for four-phonon scattering, and our own scripts for the sum over the three lowest branches, isotope scattering (by Tamura's formula), relaxations, force constants and T-matrix", "steps": ["The defect's spin and starting structure were taken from a separate search of ours in VASP, among several structures. By that search's energies in r²SCAN, set against HSE06's band edges, this is its stable charge for Fermi levels from 1.56 to 2.23 eV above the valence-band top, in a gap of 2.23 eV.", "It was relaxed in r²SCAN in supercells of 64 and 216 sites, and from r²SCAN's structure in HSE06 and in PBEsol in 64, each at that method's own lattice constants, in a uniform background charge. Since one k-point can distort a defect in the small supercell, r²SCAN relaxed it there with 4 symmetric ones, and the force that one alone then leaves was taken out of the other two methods' relaxations. Its distances and stretching constants are given for the large supercell in r²SCAN, and for the small one in the other two.", "In each of those, force constants were calculated for the guest and its first neighbours, and for any far-moved or spin-bearing atoms and their neighbours, by moves of ±0.02 Å, with symmetry used for equivalent atoms. In r²SCAN's small supercell that was done for the nearest 17 atoms, out to about the second neighbours, and every method takes the outer ones' part from there. HSE06 and PBEsol take the change from the small supercell to the large one from r²SCAN. Further out, to about 8 Å, the change in the force constants comes from the defect's strain and the pure crystal's third-order constants.", "Each phonon's rate of scattering is the T-matrix's, which holds to all orders for one defect in an endless crystal (after Mingo and others, 2010). It's averaged over the defect's orientations, multiplied by the concentration, and added to the phonon's other rates. A rate that is given for a frequency is a weighted mean over the phonons within about 12% of it, each scaled to it as the fourth power (or within about 20% and as the square, for the pure crystal's). So near a sharp resonance it can be far from the rate at that very frequency. Mass and bonds interfere, so their separate parts don't add up to the whole. A resonance here is a frequency at which one scattering channel's phase shift rises through an odd multiple of π/2, where that channel scatters as strongly as it can. It may be sharp or very broad, and is counted only if the shift goes on by at least 0.1π before it falls back. The shifts are found with the crystal's spectrum smoothed over about 0.2% of its highest frequency, so a resonance that needs a sharper feature of that spectrum, such as a flat band's edge, isn't counted. In 200 tests on coarser grids of frequencies and wavevectors, 96% gave the same result within 3%. In the others the lowest resonance moved by up to 60%, or was found on only one grid.", "The pure crystal was relaxed in each method, at 0 K and with no thermal expansion. HSE06's was relaxed in r²SCAN with the hybrid's change in the forces and stress added, as found in a supercell of 64 atoms.", "Its harmonic force constants come from moving each atom by ±0.02 Å, in r²SCAN in a supercell of 216 atoms. HSE06's and PBEsol's are those, plus the method's own difference from r²SCAN in 64 atoms. Each supercell has one k-point, away from Γ, and a cutoff of 420 eV. The dipoles' long-range part has VASP's Born charges in PBEsol, and the electronic permittivity in r²SCAN from our DFT code. It's multiplied by 1.02 in HSE06 and 0.92 in PBEsol, as fitted to their distant force constants.", "Its third- and fourth-order constants were fitted to the forces in small, randomly shaken supercells, in r²SCAN and in PBEsol. HSE06 has no fit of its own. It takes r²SCAN's, with the third order multiplied by 1.02, the ratio of the two methods' cubic forces in one shaken supercell.", "The conductivity is the lattice's alone, with three-phonon, four-phonon and natural isotope scattering, and is a mean over directions unless one is named. Relaxation times were summed over a mesh of 29,791 wavevectors, except in the three lowest branches, which our own script summed over 6,000 distinct ones that crowd towards Γ. There the three- and four-phonon rates are interpolated, with the three-phonon ones near Γ calculated on meshes two and four times as fine. For longer waves than were calculated, both are taken to fall as the square of the frequency. What the full solution of the Boltzmann equation adds to the relaxation times' result was taken from a mesh of 9,261 wavevectors, and the tunnelling between branches was added."], "known_error": "This method missed our pass mark against measurements at 300 K. For 11 impurities that give few free carriers, r²SCAN's added thermal resistivity is typically off by a factor of 1.6, either way, where the mark was 1.5. The worst three are off by 2.5 to 3, and the conductivity itself typically by 22%. Of 21 pairs of their samples that differ clearly, 15 are in the right order. A twelfth impurity gave no result. It's much worse for dopants that give free carriers. For five in Si, 3C-SiC and GaN, the measured added resistivity is typically four times r²SCAN's, and can be far more, probably because the carriers' own scattering is left out. So these values aren't those of a crystal with that many free carriers. The change in the force constants is cut off beyond the nearest atoms, in every method alike. Against r²SCAN's own forces for a frozen sound wave, on ten dopants, that put the bonds' part of the scattering off by about 10% in the middle of the acoustic band, and by a typical factor of 1.5 (2.7 at worst) at the lowest frequencies tested, either way. Against published calculations of 12 defects, r²SCAN's added resistivity is within 40% for nine. For three shallow dopants it's about two to four times smaller than theirs, which we haven't explained."}, "results": {"r²SCAN": {"mean_conductivity_at_300_K_without_free_carriers_W_per_m_K": {"pure": 477, "1e17 per cm³": 475, "1e18 per cm³": 458, "1e19 per cm³": 380, "1e20 per cm³": 221, "1e21 per cm³": 90.9}, "defects_per_cm3_that_lower_it_by": {"a tenth": 3.2e+18, "half": 7.8e+19}, "with_1e20_defects_per_cm3": {"fall_at_300_K_percent": 54, "added_thermal_resistivity_at_300_K_m_K_per_kW": 2.4, "conductivity_at_300_K_with_part_of_the_scattering_W_per_m_K": {"the change of mass alone": 263, "the change of the bonds alone": 313}, "other_conductivities_W_per_m_K": {"at 200 K": {"pure": 921, "with_defects": 333}, "at 400 K": {"pure": 317, "with_defects": 170}, "at 600 K": {"pure": 190, "with_defects": 119}, "with boundaries that limit free paths to 20 nm, at 300 K": {"pure": 37.9, "with_defects": 30.1}, "with boundaries that limit free paths to 100 nm, at 300 K": {"pure": 115, "with_defects": 66.5}, "with boundaries that limit free paths to 1000 nm, at 300 K": {"pure": 282, "with_defects": 114}}, "below_which_half_of_the_heat_is_carried_by_relaxation_times_at_300_K": {"frequency_THz": {"pure": 5.7}, "free_path_nm": {"pure": 470}}, "mean_scattering_rates_of_phonons_at_300_K_per_ns": {"2 THz": {"by_the_defects": 0.21, "by_their_mass_alone": 0.13, "by_their_bonds_alone": 0.035, "in_the_pure_crystal": 1.9}, "3 THz": {"by_the_defects": 1.9, "by_their_mass_alone": 0.81, "by_their_bonds_alone": 0.18, "in_the_pure_crystal": 9.2}, "4 THz": {"by_the_defects": 17, "by_their_mass_alone": 3.6, "by_their_bonds_alone": 0.69, "in_the_pure_crystal": 8.1}, "6 THz": {"by_the_defects": 250, "by_their_mass_alone": 56, "by_their_bonds_alone": 10, "in_the_pure_crystal": 25}, "8 THz": {"by_the_defects": 71, "by_their_mass_alone": 120, "by_their_bonds_alone": 110, "in_the_pure_crystal": 28}, "12 THz": {"by_the_defects": 87, "by_their_mass_alone": 47, "by_their_bonds_alone": 73, "in_the_pure_crystal": 100}}}, "lowest_resonance": {"frequency_THz": 5.5}, "the_guest's_neighbours": [{"to": "4 C", "distance_Å": 2.03, "stretching_constant_eV_per_Å2": 6.2}], "Si's_neighbours_in_the_pure_crystal": [{"to": "4 C", "distance_Å": 1.89, "stretching_constant_eV_per_Å2": 10.0}], "principal_stiffnesses_against_moving_that_atom_alone_eV_per_Å2": {"Zn": [13.1, 13.1, 13.1], "Si in the pure crystal": [26.3, 26.3, 26.3]}}, "HSE06": {"mean_conductivity_at_300_K_without_free_carriers_W_per_m_K": {"pure": 517, "1e17 per cm³": 514, "1e18 per cm³": 494, "1e19 per cm³": 403, "1e20 per cm³": 229, "1e21 per cm³": 92.5}, "defects_per_cm3_that_lower_it_by": {"a tenth": 2.8e+18, "half": 6.8e+19}, "with_1e20_defects_per_cm3": {"fall_at_300_K_percent": 56, "added_thermal_resistivity_at_300_K_m_K_per_kW": 2.4, "conductivity_at_300_K_with_part_of_the_scattering_W_per_m_K": {"the change of mass alone": 277, "the change of the bonds alone": 331}, "other_conductivities_W_per_m_K": {"at 200 K": {"pure": 986, "with_defects": 341}, "at 400 K": {"pure": 344, "with_defects": 177}, "at 600 K": {"pure": 207, "with_defects": 125}, "with boundaries that limit free paths to 20 nm, at 300 K": {"pure": 39.1, "with_defects": 30.9}, "with boundaries that limit free paths to 100 nm, at 300 K": {"pure": 121, "with_defects": 68.8}, "with boundaries that limit free paths to 1000 nm, at 300 K": {"pure": 305, "with_defects": 118}}, "below_which_half_of_the_heat_is_carried_by_relaxation_times_at_300_K": {"frequency_THz": {"pure": 5.8}, "free_path_nm": {"pure": 510}}, "mean_scattering_rates_of_phonons_at_300_K_per_ns": {"2 THz": {"by_the_defects": 0.22, "by_their_mass_alone": 0.13, "by_their_bonds_alone": 0.039, "in_the_pure_crystal": 1.9}, "3 THz": {"by_the_defects": 1.9, "by_their_mass_alone": 0.81, "by_their_bonds_alone": 0.2, "in_the_pure_crystal": 8.5}, "4 THz": {"by_the_defects": 17, "by_their_mass_alone": 3.6, "by_their_bonds_alone": 0.75, "in_the_pure_crystal": 7.4}, "6 THz": {"by_the_defects": 250, "by_their_mass_alone": 56, "by_their_bonds_alone": 11, "in_the_pure_crystal": 22}, "8 THz": {"by_the_defects": 74, "by_their_mass_alone": 120, "by_their_bonds_alone": 110, "in_the_pure_crystal": 28}, "12 THz": {"by_the_defects": 88, "by_their_mass_alone": 47, "by_their_bonds_alone": 73, "in_the_pure_crystal": 91}}}, "lowest_resonance": {"frequency_THz": 5.4}, "the_guest's_neighbours": [{"to": "4 C", "distance_Å": 2.03, "stretching_constant_eV_per_Å2": 6.6}], "Si's_neighbours_in_the_pure_crystal": [{"to": "4 C", "distance_Å": 1.88, "stretching_constant_eV_per_Å2": 10.5}], "principal_stiffnesses_against_moving_that_atom_alone_eV_per_Å2": {"Zn": [13.3, 13.3, 13.3], "Si in the pure crystal": [27.0, 27.0, 27.0]}}, "PBEsol": {"mean_conductivity_at_300_K_without_free_carriers_W_per_m_K": {"pure": 463, "1e17 per cm³": 460, "1e18 per cm³": 442, "1e19 per cm³": 361, "1e20 per cm³": 205, "1e21 per cm³": 83.7}, "defects_per_cm3_that_lower_it_by": {"a tenth": 2.8e+18, "half": 6.9e+19}, "with_1e20_defects_per_cm3": {"fall_at_300_K_percent": 56, "added_thermal_resistivity_at_300_K_m_K_per_kW": 2.7, "conductivity_at_300_K_with_part_of_the_scattering_W_per_m_K": {"the change of mass alone": 252, "the change of the bonds alone": 303}, "other_conductivities_W_per_m_K": {"at 200 K": {"pure": 892, "with_defects": 311}, "at 400 K": {"pure": 306, "with_defects": 157}, "at 600 K": {"pure": 182, "with_defects": 110}, "with boundaries that limit free paths to 20 nm, at 300 K": {"pure": 37.5, "with_defects": 29.6}, "with boundaries that limit free paths to 100 nm, at 300 K": {"pure": 113, "with_defects": 64.8}, "with boundaries that limit free paths to 1000 nm, at 300 K": {"pure": 279, "with_defects": 110}}, "below_which_half_of_the_heat_is_carried_by_relaxation_times_at_300_K": {"frequency_THz": {"pure": 5.5}, "free_path_nm": {"pure": 510}}, "mean_scattering_rates_of_phonons_at_300_K_per_ns": {"2 THz": {"by_the_defects": 0.26, "by_their_mass_alone": 0.15, "by_their_bonds_alone": 0.043, "in_the_pure_crystal": 2.6}, "3 THz": {"by_the_defects": 2.4, "by_their_mass_alone": 0.97, "by_their_bonds_alone": 0.22, "in_the_pure_crystal": 8.7}, "4 THz": {"by_the_defects": 25, "by_their_mass_alone": 4.5, "by_their_bonds_alone": 0.89, "in_the_pure_crystal": 7.2}, "6 THz": {"by_the_defects": 170, "by_their_mass_alone": 77, "by_their_bonds_alone": 15, "in_the_pure_crystal": 25}, "8 THz": {"by_the_defects": 80, "by_their_mass_alone": 95, "by_their_bonds_alone": 110, "in_the_pure_crystal": 32}, "12 THz": {"by_the_defects": 95, "by_their_mass_alone": 45, "by_their_bonds_alone": 75, "in_the_pure_crystal": 100}}}, "lowest_resonance": {"frequency_THz": 5.2}, "the_guest's_neighbours": [{"to": "4 C", "distance_Å": 2.02, "stretching_constant_eV_per_Å2": 6.4}], "Si's_neighbours_in_the_pure_crystal": [{"to": "4 C", "distance_Å": 1.89, "stretching_constant_eV_per_Å2": 10.1}], "principal_stiffnesses_against_moving_that_atom_alone_eV_per_Å2": {"Zn": [12.6, 12.6, 12.6], "Si in the pure crystal": [25.2, 25.2, 25.2]}}}, "agreement": "At 300 K, 1e20 of these defects per cm³ lower the mean conductivity by 54% in r²SCAN, 56% in HSE06 and 56% in PBEsol. So the methods agree closely on the added resistivity, whose largest value is 1.11 times the smallest. Beside that of the Si that it replaces, the guest's mean stiffness is 50% lower in r²SCAN, 51% lower in HSE06 and 50% lower in PBEsol. In every method the change of mass alone scatters more than that of the bonds. The lowest resonance is at 5.5 THz in r²SCAN, 5.4 THz in HSE06 and 5.2 THz in PBEsol.", "structure": {"host": {"cell_in_Å": {"r²SCAN": {"a": 4.354}, "HSE06": {"a": 4.344}, "PBEsol": {"a": 4.358}}, "sites_in_r²SCAN": [["Si", "4a", 0.0, 0.0, 0.0], ["C", "4c", 0.25, 0.25, 0.25]], "starting_structure": "a measured one from the Crystallography Open Database"}, "the_guest's_place_in_r²SCAN_as_fractions_of_the_cell": [0.0, 0.0, 0.0], "nearby_atoms_in_r²SCAN_in_Å_from_the_guest_with_x_along_a_and_y_in_the_plane_of_a_and_b": [["Zn", 0.0, 0.0, 0.0], ["C", 1.17, 1.17, 1.17], ["C", -1.17, -1.17, 1.17], ["C", -1.17, 1.17, -1.17], ["C", 1.17, -1.17, -1.17], ["Si", 2.17, 2.17, 0.02], ["Si", -2.17, -2.17, 0.02], ["Si", -2.17, 0.02, -2.17], ["Si", -0.02, 2.17, -2.17], ["Si", 2.17, 0.02, 2.17], ["Si", -0.02, -2.17, 2.17], ["Si", 2.17, -2.17, -0.02], ["Si", 0.02, -2.17, -2.17], ["Si", 2.17, -0.02, -2.17], ["Si", -2.17, 2.17, -0.02], ["Si", -2.17, -0.02, 2.17], ["Si", 0.02, 2.17, 2.17]]}, "notes": {"on all the methods": ["These values are for this defect alone, spread at random, with no clusters or precipitates. The higher concentrations may be far more than the crystal can dissolve.", "A charged defect comes with free carriers or with other defects that balance its charge, and their own scattering is left out, as is any heat that carriers conduct. For a shallow dopant, the free carriers can scatter more than the dopant does.", "The charge's pull on the ions is included only within the supercell. In 16 tests in r²SCAN, carrying it on to 11 Å by Coulomb's law typically raised the added resistivity by about 10% (from −4 to +21%), so it's probably a little low here, unless other charges screen that pull. The rates at the lowest frequencies typically rose by half, and at most nearly threefold, while some others fell. In 56 more tests it moved the lowest resonance by over 10% in about a tenth, and at most by a factor of two.", "Spin–orbit coupling is left out.", "In r²SCAN, the added resistivity at 1e20 per cm³ changes by 4.8% without the finest mesh of wavevectors, by relaxation times, and by under 0.1% if the second neighbours' own force constants come from the strain alone.", "The pure crystal's own force constants and scattering rates were calculated once beforehand, in 93 core-hours, which the runs below leave out.", "VASP prints its BRMIX warning once in a charged cell's first, rough run, since that starts from neutral atoms' density. That one is harmless."]}, "run_times": ["r²SCAN relaxation in VASP, 2 runs (64 to 216 atoms): 399 to 878 s each on 32 vCPUs (AMD EPYC, Intel Xeon).", "r²SCAN relaxation in VASP (64 atoms): 115 s on 16 vCPUs (Intel Xeon).", "r²SCAN force constants in VASP (64 atoms): 311 s on 16 vCPUs (AMD EPYC).", "the change in the force constants, and the supercell's stability, 4 runs: 2 to 3 s each on 4 vCPUs (AMD EPYC).", "r²SCAN force constants in VASP, 2 runs (216 atoms): 1,318 to 1,628 s each on 32 vCPUs (AMD EPYC).", "the T-matrix, and the Boltzmann equation in phono3py, 3 runs: 391 to 401 s each on 16 vCPUs (AMD EPYC).", "the scattering's phase shifts, for any resonances, 3 runs: 57 to 102 s each on 16 vCPUs (AMD EPYC).", "HSE06 relaxation in VASP (64 atoms): 249 s on 16 vCPUs (AMD EPYC).", "HSE06 force constants in VASP (64 atoms): 506 s on 16 vCPUs (AMD EPYC).", "PBEsol relaxation in VASP (64 atoms): 33 s on 16 vCPUs (AMD EPYC).", "PBEsol force constants in VASP (64 atoms): 163 s on 16 vCPUs (AMD EPYC)."]}